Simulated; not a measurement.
{"material": "a (111) superlattice of perovskite SrTiO₃ and SrHfO₃, with 1 and 1 planes of cations in turn, stress-free", "wanted": "its permittivity, soft modes and gap, as a capacitor's dielectric", "series": ["a (111) superlattice of perovskite SrTiO₃ and another oxide, with 1 and 1 planes of cations in turn, stress-free: that oxide changes", "a (hkl) superlattice of perovskite SrTiO₃ and SrHfO₃, with 1 and 1 planes of cations in turn, stress-free: the layers' plane changes", "a (111) superlattice of perovskite SrTiO₃ and SrHfO₃, stress-free: the number of planes of each changes"], "method": "Plane-wave PAW DFT in VASP 6.6.1 (a patched build, r10), at 0 K and without spin, in a neutral periodic cell, Sr₈Ti₄Hf₄O₂₄. It has a cutoff of 600 eV, mostly the GW potentials, a correction for Pulay stress, and 8 k-points, moved a quarter of a step off Γ. The learned potential PET-MAD searched for distortions from 34 shaken starts, and PBEsol relaxed its lowest 2 minima and went on from the lowest. Each functional relaxed the atoms and the lattice itself, and went on downhill wherever a vibration at Γ was unstable, alone or with a strain, whose stiffness was taken from the learned potential. So only distortions with this cell's period were tried. Force constants are by central differences: along all 117 directions in PBEsol, and along the soft and polar ones (20 in r²SCAN+rVV10 and 20 in the LDA) in the others, with PBEsol's between the rest. Optical permittivities and Born charges are by perturbation theory, which VASP doesn't have for meta-GGAs. So each permittivity that is labelled r²SCAN+rVV10 has that functional's structure and forces, but PBEsol's optical part and Born charges on that structure. For fields of 1 MV/cm, the atoms are relaxed at fixed strain under the field's forces on their zero-field Born charges, with the symmetry that the field leaves. Gaps are on a finer mesh through Γ. A hybrid's is for the r²SCAN+rVV10 structure, as PBEsol's gap there plus the hybrid's change from it on a coarse mesh. The dielectric-dependent hybrid is PBE0 with its share of exact exchange set to 1 over PBEsol's mean optical permittivity there.", "definitions": "Permittivities are relative and at fixed strain, for one domain with classical ions at 0 K, and have no part from moving walls, hopping defects or carriers. a, b and c are the conventional axes of the ideal perovskite structure, as this cell deforms them. Where it shears them, values along a, b and c are along the three perpendicular directions that lie nearest to them. A mean is a third of the trace. A numerical range is for every force constant being 0.1 eV/Å² stiffer or softer, and a permittivity is given as over a value where a direction that carries a dipole is too flat to resolve. The permittivity between two fields is the change in electric displacement over the change in field, each applied to the relaxed cell. An axis's soft mode is the lowest transverse vibration that gives at least a tenth of the ions' permittivity along it, or else the one that gives most. Where several give about a tenth, a slight change in the forces can change which that is. A negative frequency is an imaginary one. A polar distortion is one that allows a polarisation which the ions on their ideal sites wouldn't, and may be only a dopant's off-centring. Shifts are from the nearest ideal sites, less the anions' mean shift. Their polarisation has no part from the electrons, and includes that of the atoms that move around a dopant or vacancy, which isn't ferroelectricity. Space groups hold within 0.012 Å, and coordinations are Hoppe's effective ones. A cell's framework is the bonds of the cations on Ti's sites, up to 1.3 times each one's mean length. The cell counts as its phase while it keeps most of the ideal framework's bonds, gains few others, and keeps roughly its shape, so it may be tilted, distorted, or rebuilt around a dopant.", "known_errors": ["Against measurements, where the first method is judged by marks that were set beforehand. In these checks alone, a cell with any polar distortion counts as having a 1/ε of 0, since none of the measured crystals is ferroelectric.", "1/ε of titanates and KTaO₃ at room temperature, in r²SCAN+rVV10, PBEsol and the LDA: 5 values are off by a mean 46%, 61% and 32%, or with signs −43%, −61% and −12% (mark 20%). That misses. Scored again afterwards, with each polar cell's own permittivity: 5 values are off by a mean 36%, 42% and 32%, or with signs −33%, −41% and −12%.", "1/ε of rutile, titanates and BaZrO₃ under 50 K, in r²SCAN+rVV10, PBEsol and the LDA: 6 values are off by a mean 32%, 49% and 31%, or with signs −27%, −49% and −2.7% (mark 20%). That misses.", "1/ε between undoped oxides or their axes, in r²SCAN+rVV10, PBEsol and the LDA: 20 changes are off by 23%, 24% and 26% of their mean size (mark 50%); the sign is right in 20, 20 and 20 of 20 (mark 80%). That passes. Scored again afterwards, with each polar cell's own permittivity: 20 changes are off by 24%, 26% and 26% of their mean size; the sign is right in 20, 19 and 20 of 20.", "Whether a crystal, alloy or strained film is ferroelectric when cold, in r²SCAN+rVV10, PBEsol and the LDA: it's right in 17, 15 and 17 of 19 (mark 80%). That passes.", "SrTiO₃'s permittivity between ±1 MV/cm at room temperature, from a fit that is probably extrapolated, and which of two directions in rutile a field lowers more, in r²SCAN+rVV10, PBEsol and the LDA: 1 value is off by 39%, 54% and 17%, or with signs 39%, 54% and 17% (mark 30%); the sign is right in 1, 1 and 1 of 1 (mark 100%). That misses.", "Undoped oxides' soft modes at room temperature, in r²SCAN+rVV10, PBEsol and the LDA: 11 values are off by a mean 17%, 27% and 15%, or with signs −14%, −27% and −9% (mark 15%). That misses.", "Undoped oxides' lattice constants at room temperature, in r²SCAN+rVV10, PBEsol and the LDA: 12 values are off by a mean 0.2%, 0.3% and 1.2%, or with signs −0.2%, −0.3% and −1.2% (mark 0.5%). That passes.", "Undoped oxides' optical permittivity, which for the first method is PBEsol's on its structure, in r²SCAN+rVV10, PBEsol and the LDA: 7 values are off by a mean 15%, 16% and 15%, or with signs 15%, 16% and 15% (mark 10%). That misses.", "Undoped oxides' gaps, mostly optical ones, in HSE06, the dielectric-dependent hybrid, r²SCAN+rVV10, PBEsol and the LDA: 18 values are off by a mean 8%, 6%, 29%, 42% and 40%, or with signs −2.6%, 3.0%, −29%, −42% and −40% (mark 10%); 11 changes are off by 38%, 20%, 38%, 48% and 43% of their mean size (mark 50%); the sign is right in 10, 11, 10, 9 and 10 of 11 (mark 80%). That passes.", "No superlattice has a check against measurements.", "Undoped SrTiO₃ is slightly ferroelectric here in r²SCAN+rVV10 and PBEsol, but not in the LDA, so a change that undoes this can raise its permittivity. The real crystal isn't polar even when cold, because of its ions' quantum motion, which is left out here.", "A ferroelectric cell's permittivity is that of one frozen domain. So a dopant or strain that makes it more polar can lower it here, and yet raise it at room temperature, by bringing the Curie point nearer. No such permittivity has a check against measurements.", "A finer k-mesh moved a soft mode's force constant by up to 0.1 eV/Å² in rutile, anatase and SrTiO₃, which is about 3% of a permittivity of 100, and 30% of one of 1,000. Equivalent axes can differ by as much. Four cases were repeated whole on finer meshes, which moved their gaps by under 1%.", "In the first 63 repeats in Quantum ESPRESSO, with other potentials, PBEsol's 1/ε differed by a median 3%. Soft crystals differed more: KTaO₃'s permittivity was about 330 here and 2,500 there, and BaO's 109 and 75.", "The learned potential slightly favours polar forms. Of the first 135 cells that were searched again from another seed, two ended lower, by 1 and 4 meV per formula unit. "], "static_permittivity_normal_to_the_layers": {"r²SCAN+rVV10": 48.0, "PBEsol": 55.1, "LDA": 47.8}, "static_permittivity_along_a_b_c": {"r²SCAN+rVV10": [52.7, 52.7, 52.7], "PBEsol": [60.8, 60.8, 60.9], "LDA": [52.3, 52.3, 51.9]}, "mean_static_permittivity": {"r²SCAN+rVV10": 52.7, "PBEsol": 60.8, "LDA": 52.2}, "principal_static_permittivities": {"r²SCAN+rVV10": [46.2, 52.7, 59.2], "PBEsol": [53.0, 60.9, 68.6], "LDA": [46.2, 51.9, 58.4]}, "optical_permittivity_along_a_b_c": {"PBEsol on the r²SCAN+rVV10 structure": [5.25, 5.25, 5.22], "PBEsol": [5.25, 5.25, 5.23], "LDA": [5.27, 5.27, 5.24]}, "normal to the layers": {"static_permittivity's_numerical_range": {"r²SCAN+rVV10": [47.0, 49.1], "PBEsol": [53.6, 56.7], "LDA": [46.7, 48.9]}, "permittivity_between_fields_of_±1_MV_per_cm": {"r²SCAN+rVV10": 47.8, "PBEsol": 54.8, "LDA": 47.6}, "polarisation_gained_in_each_field_uC_per_cm2": {"r²SCAN+rVV10": [4.14, 4.14], "PBEsol": [4.76, 4.76], "LDA": [4.13, 4.13]}, "energy_stored_in_each_field_J_per_cm3": {"r²SCAN+rVV10": [2.07, 2.07], "PBEsol": [2.37, 2.37], "LDA": [2.06, 2.06]}}, "soft_mode_along_a_b_c_per_cm": {"r²SCAN+rVV10": [124, 124, 139], "PBEsol": [172, 172, 131], "LDA": [125, 125, 140]}, "its_share_of_the_ions'_permittivity": {"r²SCAN+rVV10": [0.13, 0.13, 0.27], "PBEsol": [0.24, 0.24, 0.3], "LDA": [0.1, 0.1, 0.24]}, "the_cell's_lowest_and_highest_optical_vibration_per_cm": {"PBEsol": [66, 816]}, "gap_eV": {"r²SCAN+rVV10": 3.22, "PBEsol": 2.81, "LDA": 2.84, "HSE06": 4.39, "dielectric-dependent hybrid": 4.58}, "dielectric-dependent_hybrid's_share_of_exact_exchange": 0.191, "space_group": {"r²SCAN+rVV10": "P2_1/c", "PBEsol": "P2_1/c", "LDA": "P2_1/c"}, "a_b_c_A": {"r²SCAN+rVV10": [3.993, 3.993, 3.979], "PBEsol": [3.987, 3.987, 3.975], "LDA": [3.952, 3.952, 3.94]}, "angles_deg": {"r²SCAN+rVV10": [89.9, 89.9, 89.8], "PBEsol": [89.9, 89.9, 89.9], "LDA": [89.9, 89.9, 89.9]}, "volume_per_formula_unit_A3": {"r²SCAN+rVV10": 63.44, "PBEsol": 63.19, "LDA": 61.54}, "mean_polar_shift_of_Ti_along_a_b_c_A": {"r²SCAN+rVV10": [0.0, 0.0, 0.0], "PBEsol": [0.0, 0.0, 0.0], "LDA": [0.0, 0.0, 0.0]}, "mean_angle_at_the_anions_that_join_octahedra_deg": {"r²SCAN+rVV10": 164.2, "PBEsol": 162.6, "LDA": 161.7}, "what_explains_them_in_r²SCAN+rVV10": {"by_element": {"Sr": {"mean_bond_A": 2.734, "shortest_bond_A": 2.544, "coordination": 10.0, "largest_shift_A": 0.07, "mean_PBEsol_born_charge_along_a_b_c_e": [2.55, 2.55, 2.49]}, "Hf": {"mean_bond_A": 2.066, "shortest_bond_A": 2.066, "coordination": 6.0, "largest_shift_A": 0.0, "mean_PBEsol_born_charge_along_a_b_c_e": [6.39, 6.39, 6.4]}, "Ti": {"mean_bond_A": 1.961, "shortest_bond_A": 1.96, "coordination": 6.0, "largest_shift_A": 0.0, "mean_PBEsol_born_charge_along_a_b_c_e": [6.43, 6.43, 6.44]}, "O": {"largest_shift_A": 0.31, "mean_PBEsol_born_charge_along_a_b_c_e": [-2.99, -2.99, -2.97]}}, "framework's_bonds": {"ideal": 48, "lost": 0, "new": 0}, "valence_edge": {"over_the_mean_potential_at_the_oxygen_cores_eV": 121.83, "elements'_shares": {"O": 0.96}}, "conduction_edge": {"over_the_mean_potential_at_the_oxygen_cores_eV": 125.05, "elements'_shares": {"Ti": 0.75, "Hf": 0.16, "O": 0.05}}}, "changes": {"from": "perovskite SrTiO₃, stress-free", "1000 over the mean static permittivity": {"r²SCAN+rVV10": 17.5, "PBEsol": 13.3, "LDA": 17.7, "methods_agree_on_the_sign": "yes"}, "the gap, in eV": {"r²SCAN+rVV10": 0.84, "PBEsol": 0.69, "LDA": 0.86, "HSE06": 0.9, "dielectric-dependent hybrid": 1.16, "methods_agree_on_the_sign": "yes"}}, "r²SCAN+rVV10_structure": {"cell_A": [[7.986, 0.013, 0.004], [0.013, 7.986, 0.004], [0.004, 0.004, 7.958]], "fractional_positions": {"Sr": "0.9957 0.0074 0.0004; 0.0043 0.9926 0.4996; 0.9926 0.5043 0.9996; 0.0074 0.4957 0.5004; 0.4926 0.0043 0.9996; 0.5074 0.9957 0.5004; 0.4957 0.5074 0.0004; 0.5043 0.4926 0.4996", "Hf": "0.2500 0.2500 0.2500; 0.2500 0.7500 0.7500; 0.7500 0.2500 0.7500; 0.7500 0.7500 0.2500", "Ti": "0.2500 0.2500 0.7500; 0.2500 0.7500 0.2500; 0.7500 0.2500 0.2500; 0.7500 0.7500 0.7500", "O": "0.2794 0.2744 0.9932; 0.9933 0.2670 0.2220; 0.2323 0.9935 0.2220; 0.2206 0.2256 0.5068; 0.0065 0.2677 0.7780; 0.2330 0.0067 0.7780; 0.2256 0.7206 0.0068; 0.0067 0.7330 0.2780; 0.2677 0.5065 0.2780; 0.2744 0.7794 0.4932; 0.9935 0.7323 0.7220; 0.2670 0.4933 0.7220; 0.7256 0.2206 0.0068; 0.5067 0.2330 0.2780; 0.7677 0.0065 0.2780; 0.7744 0.2794 0.4932; 0.4935 0.2323 0.7220; 0.7670 0.9933 0.7220; 0.7794 0.7744 0.9932; 0.4933 0.7670 0.2220; 0.7323 0.4935 0.2220; 0.7206 0.7256 0.5068; 0.5065 0.7677 0.7780; 0.7330 0.5067 0.7780"}}, "run_times": ["a search with the learned potential PET-MAD, 3 runs (20 to 40 atoms): 61 to 242 s each on 16 vCPUs (AMD EPYC).", "PBEsol relaxation in VASP, 3 runs (40 atoms): 406 to 780 s each on 32 vCPUs (AMD EPYC, Intel Xeon).", "PBEsol forces on displaced atoms in VASP, 3 runs (40 atoms): 1,147 to 1,786 s each on 32 vCPUs (AMD EPYC).", "r²SCAN+rVV10 relaxation in VASP (40 atoms): 986 s on 32 vCPUs (AMD EPYC).", "PBEsol permittivity and Born charges by perturbation theory in VASP, 2 runs (40 atoms): 1,342 to 2,363 s each on 32 vCPUs (AMD EPYC, Intel Xeon).", "r²SCAN+rVV10 forces on displaced atoms in VASP, 5 runs (40 atoms): 802 to 1,341 s each on 32 vCPUs (AMD EPYC, Intel Xeon).", "r²SCAN+rVV10 relaxation under constant forces in VASP (40 atoms): 1,025 s on 32 vCPUs (AMD EPYC).", "r²SCAN+rVV10 levels on a fine mesh in VASP (40 atoms): 749 s on 32 vCPUs (AMD EPYC).", "PBEsol relaxation under constant forces in VASP (40 atoms): 234 s on 32 vCPUs (Intel Xeon).", "PBEsol levels on a fine mesh in VASP, 2 runs (40 atoms): 799 to 1,053 s each on 32 vCPUs (AMD EPYC).", "LDA relaxation in VASP (40 atoms): 592 s on 32 vCPUs (Intel Xeon).", "LDA forces on displaced atoms in VASP, 3 runs (40 atoms): 250 to 1,085 s each on 32 vCPUs (AMD EPYC).", "LDA permittivity and Born charges by perturbation theory in VASP (40 atoms): 1,584 s on 32 vCPUs (Intel Xeon).", "LDA relaxation under constant forces in VASP (40 atoms): 266 s on 32 vCPUs (AMD EPYC).", "LDA levels on a fine mesh in VASP (40 atoms): 358 s on 32 vCPUs (Intel Xeon).", "HSE06 single point in VASP, 3 runs (20 to 40 atoms): 371 to 1,319 s each on 32 vCPUs (AMD EPYC).", "dielectric-dependent hybrid single point in VASP (40 atoms): 1,723 s on 32 vCPUs (AMD EPYC).", "PBEsol relaxation in VASP, 4 runs (20 atoms): 121 to 316 s each on 16 vCPUs (AMD EPYC, Intel Xeon).", "PBEsol forces on displaced atoms in VASP, 4 runs (20 atoms): 451 to 1,289 s each on 16 vCPUs (AMD EPYC, Intel Xeon).", "r²SCAN+rVV10 relaxation in VASP, 3 runs (20 atoms): 293 to 1,237 s each on 16 vCPUs (AMD EPYC).", "PBEsol permittivity and Born charges by perturbation theory in VASP, 2 runs (20 atoms): 544 to 1,308 s each on 16 vCPUs (AMD EPYC).", "r²SCAN+rVV10 forces on displaced atoms in VASP, 5 runs (20 atoms): 593 to 840 s each on 16 vCPUs (AMD EPYC).", "LDA relaxation in VASP, 2 runs (20 atoms): 301 to 856 s each on 16 vCPUs (AMD EPYC).", "LDA forces on displaced atoms in VASP, 5 runs (20 atoms): 120 to 584 s each on 16 vCPUs (AMD EPYC).", "PBEsol levels on a fine mesh in VASP, 2 runs (20 atoms): 176 to 229 s each on 16 vCPUs (AMD EPYC)."]}